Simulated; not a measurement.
{"conductor": "Ni2Al3 (D513)", "space_group": "P-3m1 (164)", "shape": "a free-standing (10-10) film with both faces ending in Al", "atoms_in_the_bare_cut's_repeat": "Al16Ni10", "nominal_thickness_nm_at_r²SCAN's_lattice": 1.8, "series": ["The (10-10) films of Ni2Al3 (D513) with both faces ending in Al", "Conductors' bare films of about 1.8 nm in thickness"], "about": "The ballistic conductance counts the channels that are open along the current, with the atoms at rest. It's the most that this perfect periodic structure could pass, with ideal contacts, and isn't a resistivity: a real line conducts far less once it's longer than a mean free path, and roughness can scatter its surface's states most.", "method": "Plane-wave PAW DFT in VASP, in r²SCAN, PBEsol and RPBE, at 450 eV, with the datasets Al and Ni, about 15 Å of vacuum and no dipole correction. The structure is r²SCAN's, and in PBEsol and RPBE it's scaled evenly to that method's own bulk volume, without being relaxed again. The self-consistent run, which gives the work function, has a Gaussian smearing of 0.06 eV, and k-points that span 60 Å or more. In its fixed potential we took the bands and their slopes at 120 k-points in r²SCAN. Our own script then continued each level linearly across its cell of that mesh, found the chemical potential at 300 K, and averaged the number of open channels over the electrons' energies. The bulk's values are calculated likewise, along the same direction. The nominal thickness is that of a layer that holds the conductor's atoms at the bulk's mean volume for an atom. The excess energy is at 0 K, over as much of the bulk crystal as its atoms make, with the rest as Al metal. That is a lower bound, as the conductor may form a richer compound before it can stand beside that element. 1 fΩ m² is 10⁻¹⁵ Ω m², and one quantum is 77.5 µS.", "structure_found_by": "It's a flat cut through the crystal. It keeps r²SCAN's bulk lattice along its plane, in the shortest repeat. PBEsol relaxed all its atoms, both as cut and from a shaken start with no symmetry. The shaken one ended no lower, to within 8 meV, so r²SCAN then relaxed the other. Longer repeats and other packings weren't searched, so it needn't be the lowest form, and a real film might reconstruct or break up. r²SCAN's relaxation has 0.1 eV of smearing, and k-points that span 40 Å or more. With those it also tried a start with parallel moments and one with mixed signs. No moment of 0.1 μB stayed that lowers the cell by 3 meV, so the final runs start with no spin.", "tests": "Our sums gave free electrons' exact conductance within 1% in one, two and three dimensions, but they can miscount at a node or a small gap, usually upwards, unless the mesh there is very fine. Several metals' bulk conductances are within about 1% of those that a second code, our DFT code, gave by another method, and CoSi's and CuAl2's within 3%. A finer mesh moved most tested bulks' by at most about 1%. In seven films, of Cu, Ru, Mo, NiAl, MoP, CoSi and NbAs, a cutoff of 600 eV, 5 Å more vacuum, denser k-points or a finer mesh for the bands moved r²SCAN's conductance by at most 1.1%, its excess energy by 0.4% and its work function by 0.03 eV (0.7%). ", "lab_check": "The conductance hasn't been checked against measurements. The work functions missed our check, on 24 clean faces of ten elements, in films of 1.5 nm or more, against Derry, Kern and Worth's recommended values (as arXiv:1902.07811 quotes them). On average r²SCAN's were 0.28 eV (5.9%) off, PBEsol's 0.20 eV (4.2%) and RPBE's 0.41 eV (8.7%), mostly too low, where our mark was 5%. Their changes between faces were 38 to 43% off, against a mark of 35%, though about 89% had the right sign.", "results": {"r²SCAN": {"ballistic_conductance_along": {"[1-210]": {"in_quanta_of_2e2_over_h_per_nm_of_width": 11.6, "per_area_of_the_cross_section_per_fOhm_m2": 0.497, "the_bulk's_per_fOhm_m2": 0.569, "over_the_bulk's": 0.875, "quanta_with_the_chemical_potential_shifted_by_eV": {"-0.2": 11.9, "-0.1": 10.9, "+0.1": 11.8, "+0.2": 11.4}, "conductivity_over_the_bulk's_if_all_states_had_one_lifetime": 0.727}, "[0001]": {"in_quanta_of_2e2_over_h_per_nm_of_width": 7.81, "per_area_of_the_cross_section_per_fOhm_m2": 0.336, "the_bulk's_per_fOhm_m2": 0.427, "over_the_bulk's": 0.786, "quanta_with_the_chemical_potential_shifted_by_eV": {"-0.2": 8.71, "-0.1": 7.79, "+0.1": 7.86, "+0.2": 8.19}, "conductivity_over_the_bulk's_if_all_states_had_one_lifetime": 0.638}}, "density_of_states_at_the_chemical_potential_per_eV_and_atom_of_the_conductor": 0.25, "the_bulk's_density_of_states": 0.245, "work_function_eV": 4.02, "excess_energy_eV_per_atom": 0.149, "excess_energy_per_nominal_surface_J_m2": 1.59}, "PBEsol": {"lengths_scaled_by": 1.0001, "ballistic_conductance_along": {"[1-210]": {"in_quanta_of_2e2_over_h_per_nm_of_width": 11.9, "per_area_of_the_cross_section_per_fOhm_m2": 0.513, "the_bulk's_per_fOhm_m2": 0.596, "over_the_bulk's": 0.861, "quanta_with_the_chemical_potential_shifted_by_eV": {"-0.2": 12.2, "-0.1": 11.5, "+0.1": 12.3, "+0.2": 12.4}, "conductivity_over_the_bulk's_if_all_states_had_one_lifetime": 0.73}, "[0001]": {"in_quanta_of_2e2_over_h_per_nm_of_width": 8.36, "per_area_of_the_cross_section_per_fOhm_m2": 0.36, "the_bulk's_per_fOhm_m2": 0.462, "over_the_bulk's": 0.778, "quanta_with_the_chemical_potential_shifted_by_eV": {"-0.2": 9.42, "-0.1": 8.34, "+0.1": 8.31, "+0.2": 8.9}, "conductivity_over_the_bulk's_if_all_states_had_one_lifetime": 0.64}}, "density_of_states_at_the_chemical_potential_per_eV_and_atom_of_the_conductor": 0.265, "the_bulk's_density_of_states": 0.273, "work_function_eV": 4.01, "excess_energy_eV_per_atom": 0.152, "excess_energy_per_nominal_surface_J_m2": 1.62}, "RPBE": {"lengths_scaled_by": 1.017, "ballistic_conductance_along": {"[1-210]": {"in_quanta_of_2e2_over_h_per_nm_of_width": 11.8, "per_area_of_the_cross_section_per_fOhm_m2": 0.499, "the_bulk's_per_fOhm_m2": 0.576, "over_the_bulk's": 0.866, "quanta_with_the_chemical_potential_shifted_by_eV": {"-0.2": 12.1, "-0.1": 11.2, "+0.1": 12.3, "+0.2": 12.6}, "conductivity_over_the_bulk's_if_all_states_had_one_lifetime": 0.738}, "[0001]": {"in_quanta_of_2e2_over_h_per_nm_of_width": 8.21, "per_area_of_the_cross_section_per_fOhm_m2": 0.347, "the_bulk's_per_fOhm_m2": 0.449, "over_the_bulk's": 0.773, "quanta_with_the_chemical_potential_shifted_by_eV": {"-0.2": 9.37, "-0.1": 8.13, "+0.1": 8.26, "+0.2": 9.06}, "conductivity_over_the_bulk's_if_all_states_had_one_lifetime": 0.639}}, "density_of_states_at_the_chemical_potential_per_eV_and_atom_of_the_conductor": 0.278, "the_bulk's_density_of_states": 0.286, "work_function_eV": 3.92, "excess_energy_eV_per_atom": 0.13, "excess_energy_per_nominal_surface_J_m2": 1.35}}, "agreement_on_the_conductance_per_area": {"[1-210]": {"range_across_methods_as_percent_of_their_mean": 3, "it_is": "below the bulk's in every method"}, "[0001]": {"range_across_methods_as_percent_of_their_mean": 7, "it_is": "below the bulk's in every method"}}, "inside_the_film": {"about": "In r²SCAN. The shares of the conductance along [1-210] weigh each state by its projections on the atoms' spheres, which favour d orbitals.", "layers": 16, "spacings_of_the_top_layers_in_the_bulk_and_here_A": [[1.155, 1.074], [1.155, 1.179], [1.155, 1.124]], "percent_of_the_conductance_by_layer_from_the_top": [["Al", 1.3], ["AlNi", 7.4], ["AlNi", 8.9], ["Al", 0.8], ["AlNi", 10.2], ["AlNi", 10.5], ["Al", 1.0], ["AlNi", 9.9], ["AlNi", 9.9], ["Al", 1.0], ["AlNi", 10.5], ["AlNi", 10.2], ["Al", 0.8], ["AlNi", 8.9], ["AlNi", 7.4], ["Al", 1.3]]}, "structure_in_r²SCAN": {"repeat_A": [[4.0005, 0.0, 0.0], [0.0, 4.8657, 0.0]], "currents'_directions": {"[1-210]": [1.0, 0.0, 0.0], "[0001]": [0.0, 1.0, 0.0]}, "atoms_A": [["Al", 2.0, 0.277, 7.558], ["Ni", 0.0, 0.654, 8.613], ["Al", 0.0, 3.087, 8.651], ["Ni", 2.0, 4.11, 9.765], ["Al", 2.0, 1.689, 9.857], ["Al", 0.0, -0.037, 10.936], ["Ni", 2.0, 0.699, 12.118], ["Al", 2.0, 3.149, 12.113], ["Ni", 0.0, 4.143, 13.254], ["Al", 0.0, 1.702, 13.262], ["Al", 2.0, -0.013, 14.425], ["Ni", 0.0, 0.712, 15.565], ["Al", 0.0, 3.154, 15.58], ["Ni", 2.0, 4.154, 16.735], ["Al", 2.0, 1.712, 16.72], ["Al", 0.0, 0.013, 17.875], ["Ni", 2.0, 0.722, 19.046], ["Al", 2.0, 3.164, 19.038], ["Ni", 0.0, 4.167, 20.182], ["Al", 0.0, 1.717, 20.187], ["Al", 2.0, 0.037, 21.364], ["Ni", 0.0, 0.756, 22.535], ["Al", 0.0, 3.177, 22.443], ["Ni", 2.0, 4.212, 23.687], ["Al", 2.0, 1.779, 23.649], ["Al", 0.0, -0.277, 24.742]]}, "run_times": ["r²SCAN relaxation of a bulk crystal, in VASP, 4 runs (1 to 5 atoms): 12 to 247 s each on 16 vCPUs (AMD EPYC).", "r²SCAN bands of a bulk crystal, in VASP (5 atoms): 416 s on 32 vCPUs (AMD EPYC).", "PBEsol relaxation of a bulk crystal, in VASP, 4 runs (1 to 5 atoms): 6 to 65 s each on 16 vCPUs (AMD EPYC, Intel Xeon).", "PBEsol bands of a bulk crystal, in VASP (5 atoms): 139 s on 32 vCPUs (AMD EPYC).", "RPBE relaxation of a bulk crystal, in VASP, 4 runs (1 to 5 atoms): 6 to 54 s each on 16 vCPUs (AMD EPYC).", "RPBE bands of a bulk crystal, in VASP (5 atoms): 192 s on 32 vCPUs (AMD EPYC).", "PBEsol relaxation of a film, in VASP, 2 runs (26 atoms): 222 to 802 s each on 32 vCPUs (AMD EPYC).", "r²SCAN relaxation of a film, in VASP (26 atoms): 609 s on 32 vCPUs (AMD EPYC).", "r²SCAN single point of a film, in VASP, 2 runs (26 atoms): 852 to 1,191 s each on 32 vCPUs (AMD EPYC, Intel Xeon).", "r²SCAN bands of a film, in VASP (26 atoms): 2,270 s on 32 vCPUs (AMD EPYC).", "r²SCAN single point of a bulk crystal, in VASP, 2 runs (1 to 5 atoms): 20 to 590 s each on 16 vCPUs (AMD EPYC).", "PBEsol bands of a film, in VASP (26 atoms): 888 s on 32 vCPUs (Intel Xeon).", "PBEsol single point of a bulk crystal, in VASP, 2 runs (1 to 5 atoms): 5 to 323 s each on 16 vCPUs (AMD EPYC).", "RPBE bands of a film, in VASP (26 atoms): 1,011 s on 32 vCPUs (Intel Xeon).", "RPBE single point of a bulk crystal, in VASP, 2 runs (1 to 5 atoms): 37 to 344 s each on 16 vCPUs (AMD EPYC, Intel Xeon)."]}